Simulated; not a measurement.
{"formula": "Y2PdZn5", "space_group": "Cmcm", "property": "Bader charges", "method": {"name": "r²SCAN, with Bader's analysis of the density", "program": "our DFT code", "known_error": "In our tests on over 100 crystals, our DFT code's and VASP's mean charges of an element differed by 0.01 e in the median, and by about 0.3 e at most, in perchlorates, where our DFT code's match a calculation with all the electrons."}, "notes": ["Sites are numbered by element in the order of the structure's list, and are given only where an element's atoms differ by 0.05 e or more.", "A Bader charge is not an oxidation state: in a salt it's usually smaller, and in an alloy it also counts how the atoms share the space.", "Our own script averages the atoms' charges, and gives any maximum of the density on a bond between two like atoms of a non-metal or metalloid to those atoms.", "Electrons between the atoms, as in an electride, count as an atom's unless the density has a maximum there."], "structure": {"cell": {"a": 4.156, "b": 15.981, "c": 8.905}, "sites": [["Y", "4a", 0, 0, 0], ["Y", "4c", 0, 0.1902, 0.25], ["Pd", "4c", 0, 0.5518, 0.25], ["Zn", "4c", 0, 0.3943, 0.25], ["Zn", "8f", 0, 0.1909, 0.6087], ["Zn", "8f", 0, 0.3507, 0.5202]], "relaxed_in": "r²SCAN", "starting_structure": "a calculated one from the Alexandria database"}, "values": {"mean_charges_e": {"Y": 1.7, "Pd": -1.43, "Zn": -0.4}, "charges_of_unlike_sites_e": {"Y1": 1.75, "Y2": 1.66, "Zn1": -0.15, "Zn2": -0.45, "Zn3": -0.47}, "mean_basin_volumes_Å3": {"Y": 16.2, "Pd": 27.2, "Zn": 17.6}}, "ground_state": {"method": "r²SCAN", "program": "our DFT code", "energy_above_hull_meV_per_atom": 40, "magnetic_order": "none"}, "run_times": {"this_property": ["Our DFT code, r²SCAN single point with Bader charges (16 atoms, 288 k-points): 38 s on 16 vCPUs (Intel Xeon)."]}}